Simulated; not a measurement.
{"formula": "SrCuO2", "space_group": "Cmcm", "property": "refractive index and optical absorption", "method": {"name": "r²SCAN by independent particles, moved to HSE06's gap, without excitons, local fields, phonons or spin–orbit coupling", "program": "dft", "known_error": "We have no test on magnets, and in our tests on 54 other crystals with direct gaps over 1.2 eV, it missed the refractive index measured below the gap by 3% on average."}, "notes": ["The onsets share the error of HSE06's gap. In our tests on nine magnetic oxides of copper, HSE06's gap was always wider than the measured one, by 1.4 eV on average.", "The remaining notes are on the crystal's structure and ground state.", "r²SCAN can choose the wrong magnetic order, or give one to a crystal that really has none."], "caution": "Some of these results are doubtful; see the notes after them.", "values": {"refractive_index_at_long_wavelengths": 2.13, "electronic_permittivity": 4.64, "refractive_index_at_589_nm": 2.25, "refractive_index_at_589_nm_by_polarisation": {"along a": 1.83, "along b": 2.03, "along c": 2.89}, "birefringence_at_long_wavelengths": 0.794, "birefringence_at_589_nm": 1.062, "abbe_number": 11, "onset_of_direct_absorption_at_1_per_μm_eV": 3.5, "onset_above_band_gap_eV": 0.19, "onset_of_direct_absorption_at_10_per_μm_eV": 3.66, "direct_absorption_at_589_nm_per_μm": 0, "efficiency_of_an_ideal_solar_cell_0.5_μm_thick_by_direct_absorption_percent": 1.2}, "structure": {"cell": {"a": 3.591, "b": 16.222, "c": 3.913}, "sites": [["Sr", "4c", 0, 0.168, 0.25], ["Cu", "4c", 0, 0.4384, 0.25], ["O", "4c", 0, 0.321, 0.25], ["O", "4c", 0, 0.5553, 0.25]], "relaxed_in": "r²SCAN", "starting_structure": "a calculated one from the Materials Project"}, "measured": ["The measured optical gap is about 1.42 eV, for light polarised along the Cu–O chains, at 300 K, by optical absorption and photoreflectance, on a single crystal, taken here to be of the form with space group Cmcm (Popović et al., arXiv:cond-mat/0101302, 2001).", "A measured optical gap includes the effect of vibrations, which usually narrow it, by as much as 1 eV in the widest gaps. The exciton's binding lowers it too, and only some calculations include that. It can lie above a calculated one where the gap is indirect or forbidden, or where it is read from a Tauc plot, which depends on the kind of transition that is assumed."], "ground_state": {"method": "r²SCAN", "program": "dft", "energy_above_hull_meV_per_atom": 0, "magnetic_order": "antiferromagnetic"}, "notes_on_the_results": {"notes": ["Every transition is moved up by 2.34 eV, which makes the least direct gap 3.49 eV, as in HSE06. The band gap in HSE06 is 3.31 eV, and without phonons nothing is absorbed between the two.", "The transition across r²SCAN's least direct gap is forbidden or nearly so: its Kane energy 2|p|²/m is under 0.01 eV. The first transition at that point whose mean Kane energy is 1 eV or more lies 0.22 eV higher.", "Some polarisation reaches 1 per μm at 3.49 eV, and at 4.60 eV all of them do, a spread of 1.12 eV. By axis, it is first reached at 3.74 eV along a, 3.68 eV along b and 3.49 eV along c.", "Up to 10 eV, the mean ε₂, smoothed, has peaks of 16 at 3.8 eV, 3.9 at 6.2 eV, 3.6 at 7.5 eV and 2.7 at 9.8 eV.", "The mean indices, the absorption, its onsets and the efficiency are from n and k averaged over the three principal polarisations, whose permittivities are the eigenvalues of the complex tensor. The electronic permittivity is the mean of those eigenvalues in the static limit, and so needn't be the mean index squared.", "The shift exceeds the gap that it corrects, so the strength of the absorption near the edge is uncertain. Where that absorption is strong, the index is uncertain too, even at long wavelengths. In a magnet one shift for all transitions is crude, and those within an ion's own shell, which colour many such crystals, are missing. Its magnetic order, with its orbitals, has less symmetry than the given structure, and so adds to any difference between polarisations. Domains, or warmth, would average that part out.", "The order of its spins splits polarisations that the given structure makes alike, so the spread of the onsets is unsure, and the birefringence may owe something to that order.", "The remaining notes are on the crystal's structure and ground state.", "Without a U, the gap in r²SCAN of a compound with moments on an open d shell can be several times too narrow."]}, "run_times": {"this_property": ["HSE06 single point with band energies (16 atoms, 36 k-points, bands at 7 k-points, spin-polarised): 3.3 min on 16 vCPUs (AMD EPYC).", "r²SCAN single point with independent-particle optics, 2 runs (16 atoms, 196 k-points, spin-polarised): 63 s (1 k-point for the optics, 42 empty bands) and 9.5 min (69 empty bands) on 16 vCPUs (AMD EPYC).", "Together these used 3.7 vCPU-hours."]}}